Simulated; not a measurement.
{"formula": "SrNi2Ir", "space_group": "Pmmn", "property": "Mössbauer parameters", "of": {"nucleus": "193Ir"}, "method": {"name": "r²SCAN", "program": "dft", "known_error": "These runs use's own PAW data, which differ from the ground state's."}, "notes": ["Spin–orbit coupling is left out, which can move the gradients at and beside Ir. In our tests it moved some heavy elements' by next to nothing, and Bi's in Bi₂Se₃ by over half."], "caution": "The crystal's structure or ground state is in some doubt; see the notes after the results.", "structure": {"origin_choice": 2, "cell": {"a": 4.155, "b": 6.888, "c": 5.447}, "sites": [["Sr", "2a", 0.25, 0.25, 0.096], ["Ni", "4e", 0.25, 0.0681, 0.5821], ["Ir", "2b", 0.25, 0.75, 0.4113]], "relaxed_in": "r²SCAN", "starting_structure": "a calculated one from the Alexandria database"}, "values": {"sites": {"Ir": {"isomer_shift_mm_per_s": 1.76, "quadrupole_splitting_mm_per_s": -2.02, "Vzz_1e21_V_per_m2": -12.7, "asymmetry": 0.46, "Vzz_axis": "along a"}}}, "ground_state": {"method": "r²SCAN", "program": "dft", "energy_above_hull_meV_per_atom": 44, "magnetic_order": "none"}, "notes_on_the_results": {"notes": ["The parameters are for atoms at rest. Velocities are for the γ ray of 73 keV. The splitting has the sign of eQVzz, for the ground level's tabulated quadrupole moment Q of +751 mb (Stone, IAEA, INDC(NDS)-0833, 2021).", "By Löwdin's projections in the DFT code, Ir's d orbitals hold 8.10 electrons, and dxy + dx²−y² − (dxz + dyz)/2 − dz² is +0.17, with z along the axis of Vzz. These counts move charge from anions to cations, so they compare only between sites with like neighbours, and to about 0.03 electron. A positive imbalance makes Vzz more positive, but uneven p orbitals, which aren't counted, often outweigh it.", "The isomer shift is against Ir metal, from the density at the nucleus by a straight line that is fitted to the measured shifts of 7 sites. So few sites make the known error itself unsure, and five of them are complex ions, which we calculated in salts of our own choice.", "The remaining notes are on the crystal's structure and ground state.", "Another structure of this formula, one from Alexandria in space group R-3m, lies 21 meV per atom below the crystal."]}, "run_times": {"this_property": ["r²SCAN single point with electric field gradients (8 atoms, 2,464 k-points): 1.9 min on 4 vCPUs (Intel Xeon).", "r²SCAN single point with electric field gradients on a coarser k-mesh as a check (8 atoms, 1,232 k-points): 3.4 min on 4 vCPUs (Intel Xeon).", "r²SCAN single point (8 atoms, 576 k-points): 34 s on 4 vCPUs (AMD EPYC).", "Together these used 24 vCPU-minutes."]}}